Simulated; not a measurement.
{"formula": "CoAlIrO6", "space_group": "P-31c", "property": "magnetic ground state among collinear orders", "method": {"name": "r²SCAN+U (U = 2.3 eV on Co)", "program": "dft", "known_error": "On oxides and halides with a U in our tests, it told rightly whether a magnet has a net moment or is an antiferromagnet in 158 of 184, missed measured ordered moments by 0.3 μB on average, and gave an order to 10 of 11 that really have none. Its competing phases and elements may have used any of our builds. Put on one zero, their energies agreed within 0.13 meV per atom in nine of ten, but about one magnetic run in fifty ended in another state."}, "notes": ["The moments are spins alone, and a site's is that within a sphere whose radius is about 0.4 of its atom's shortest bond. That holds only a third to three quarters of a 4d or 5d ion's spin.", "The values with spin–orbit coupling rest on a further run, with no atom moved and the spins started along c. All the others leave it out.", "The magnetic orders were compared without spin–orbit coupling, which is strong on Ir, and can change which is lowest."], "caution": "Some of these results are doubtful; see the notes after them.", "values": {"magnetic_order": "antiferromagnetic", "kind_of_order_is_decided_in_this_method": true, "net_moment_μB_per_formula_unit": 0.0, "site_moments_μB": {"Co": [2.65, -2.65], "Ir": [0.65, -0.65], "O": [0.17, -0.17, 0.04, -0.04]}, "with_spin_orbit": {"sizes_of_spin_moments_μB": {"Co": 2.62, "Ir": 0.53, "O": {"from": 0.02, "to": 0.14}}}, "without_it_on_the_same_k_points": {"sizes_of_spin_moments_μB": {"Co": 2.65, "Ir": 0.64, "O": {"from": 0.03, "to": 0.17}}}, "list_of_orders": [{"order": "the ground state's order (spins opposed in none of the Co–Co pairs at 4.28 Å and 2/3 at 4.92 Å)", "energy_meV_per_magnetic_atom": -6.6}, {"order": "parallel spins on Co with Ir opposed", "energy_meV_per_magnetic_atom": 0}, {"order": "spins opposed in all of the Co–Co pairs at 4.28 Å and 2/3 at 4.92 Å (0.5 μB on Ir)", "energy_meV_per_magnetic_atom": 6.6}, {"order": "spins opposed in all of the Co–Co pairs at 4.28 Å and none at 4.92 Å (no moment on Ir)", "energy_meV_per_magnetic_atom": 32}]}, "structure": {"cell": {"a": 4.917, "c": 8.583}, "sites": [["Co", "2b", 0, 0, 0], ["Al", "2c", "1/3", "2/3", 0.25], ["Ir", "2d", "2/3", "1/3", 0.25], ["O", "12i", 0.0042, 0.3519, 0.1318]], "relaxed_in": "r²SCAN+U (U = 2.3 eV on Co)", "starting_structure": "a calculated one from the Alexandria database"}, "ground_state": {"method": "r²SCAN+U", "program": "dft", "energy_above_hull_meV_per_atom": 122}, "notes_on_the_results": {"notes": ["By their coarse meshes of k-points, the list's energies can be several meV off.", "Spins are opposed in 2/3 of the Co–Ir pairs at 3.56 Å and in none of the Co–Co pairs at 4.29 Å. The spins form alternating (110) layers, 2.5 Å apart.", "This is the lowest state found from 14 collinear starts. The list's distances and energies, per Co or Ir atom, are from rougher runs with fewer k-points, on the structure relaxed from parallel spins. With the two compared states relaxed and with the full k-points, this state lies 13.9 meV per Co or Ir atom below the state whose large Co spins are parallel. The list leaves out further states, from +25 up.", "By our own fit to the orders' energies, the couplings compete. So a non-collinear order, which this search leaves out, may be lower.", "In its magnetic order, a distortion strains the crystal by up to 0.5% and shifts atoms by up to 0.01 Å, which is averaged out in the structure that is given.", "The electrons with a U may settle in several states, and this is the lowest that a search found in this cell.", "The crystal comes out as a metal with its U, which suits insulators: a U favours moments, and an order of charges or orbitals that would open a gap can be missed.", "Spin–orbit coupling takes the ground state's density of states at the Fermi level from 0.14 to 0.19 per eV per atom."]}}